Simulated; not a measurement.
{"material": "amorphous SiO₂/largely crystalline HfO₂ with an oxide layer of 50% In and 50% Zr", "family": "dipole layers between amorphous silica and largely crystalline hafnia", "design": {"dopant": "Zr", "codopant": "In", "share": 50}, "added_cations_1e14_per_cm2": {"In": 3.63, "Zr": 3.63}, "method": "Learned potentials made this structure. NEP89 quenched the two films, and PET-MAD relaxed them, and then, with every mass set to 25 u, melted the middle of the stack at 5000 K, held it at 3200 K for 4.5 ps, cooled it to 1400 K in 9 ps and then to 100 K, and relaxed it. r²SCAN at 500 eV (PAW, Γ point, dipole correction) then relaxed it for up to 12 steps, towards 0.12 eV/Å. Atoms tagged 0 stayed where the potentials put them, and those tagged 2 moved as one body. The undoped stacks' and crystalline oxides' values were calculated beforehand in the DFT code, with the same PAW files. A threshold shift is the vacuum step of a blank, which is the same stack with a layer of HfO₂, less this stack's.", "check_against_measurements": "This method missed its check: for six elements, differences between mean shifts were 0.32 V off, where 0.25 was allowed and predicting no change gives 0.44. That supports a large change's direction, and not its size. The other quantities are unchecked. No measured shift was compared for In. No measured shift was compared for Zr.", "limits": "There is no silicon channel, gate metal or fixed charge, and the layer was put at the interface by hand. The potentials have no explicit long-range electrostatics. PET-MAD's energies favour large dipoles more than r²SCAN's do, so it probably exaggerates differences between layers. The slab's free faces can set its gap. The melt's height is fixed by an assumed volume for each oxide, which the added thickness mostly repeats.", "note": "This is one small glass. Its step scatters from glass to glass by 0.6 to 1.2 V, depending on the layer, so only the mean of many is a prediction. A state's shares are as the DFT code divides it among the atoms, and another division would give other shares.", "zero_of_the_shifts": "The blank only adds HfO₂ to HfO₂, which should shift nothing, yet its vacuum step lies 0.26 ± 0.05 V from that of the stack with no layer, for an unknown cause. So the zero of these shifts is unsure by about that much, and those from the blank were mostly more negative than the measured ones. This layer's mean shift is negative from the blank and positive from the stack with no layer, so the calculation doesn't show which way it moves a threshold.", "threshold_shift_of_all_cells_V": {"mean": -0.121, "standard_error": 0.066, "cells": 128, "mean_from_the_stack_with_no_layer": 0.144}, "r2SCAN": {"vacuum_step_hafnia_less_silica_eV": -1.385, "slab_gap_eV": 3.791, "highest_filled_state_shares": {"O": 0.94, "Si": 0.0, "Hf": 0.04, "In": 0.01, "Zr": 0.02}, "lowest_empty_state_shares": {"O": 0.54, "Si": 0.02, "Hf": 0.06, "In": 0.31, "Zr": 0.06}, "threshold_shift_V": 0.469, "largest_force_left_eV_per_angstrom": 0.093, "dopants": {"In": {"effective_coordination_number": 4.53, "oxygen_bond_angstrom": 2.112, "share_of_its_oxygens_on_Si": 0.29, "share_of_its_oxygens_on_Hf": 0.76}, "Zr": {"effective_coordination_number": 4.98, "oxygen_bond_angstrom": 2.062, "share_of_its_oxygens_on_Si": 0.29, "share_of_its_oxygens_on_Hf": 0.71}}, "Si_O_Si_bridges": 42, "oxygens_on_one_Si": 12, "O_O_bonds": 0}, "structure_from_the_learned_potentials": {"cell_angstrom": [10.5, 10.5, 30.0], "elements": "O O O O O O O O O O Si O O Si O Si O Si Si Si O O Si O Si Si O O O O O O O O O Si Si Si Si O O O O Si Si Si Si O O O O O O Si O Si Si Si O Si Si O O O Si O O O O O O O O O Hf O O Hf O O O O Hf Hf O Hf Hf O O O O O O O Hf Hf Hf O O O Hf O O O O Hf O O O O O Hf Hf O O O O Hf O O O Hf Hf O O Hf Hf O O O Hf O Hf O O Hf Hf O Hf O Hf O O O O In Zr O O O O O O O In O O Zr O O Zr O Zr O In In", "tags": "1111110101100110011011001100011111101000000011001010110101000101010000002122121222221111211211111221122111122212122222112121221122222111112122111111111111111111111111", "positions_angstrom": [[2.947, 7.896, 12.357], [4.858, 6.924, 13.872], [9.689, 10.124, 11.375], [1.442, 0.403, 10.19], [9.88, 4.494, 11.112], [8.189, 2.948, 12.486], [4.453, 9.65, 7.143], [9.19, 0.318, 14.203], [8.537, 1.467, 6.695], [8.695, 6.805, 11.288], [1.923, 6.903, 13.113], [7.376, 3.233, 5.382], [0.946, 4.693, 7.384], [9.752, 3.263, 12.148], [5.58, 0.246, 10.981], [6.876, 3.673, 9.305], [5.668, 2.308, 6.907], [5.903, 0.044, 12.538], [1.522, 1.974, 10.612], [7.638, 4.477, 6.423], [7.429, 4.762, 10.33], [6.981, 2.12, 9.798], [7.037, 1.801, 6.167], [3.736, 7.984, 9.202], [8.86, 10.416, 15.817], [10.445, 10.288, 9.932], [4.227, 7.091, 6.796], [0.634, 2.072, 6.975], [2.06, 8.692, 7.277], [9.33, 8.429, 13.306], [10.49, 3.71, 13.537], [1.549, 7.442, 14.584], [7.406, 10.054, 12.563], [0.146, 2.117, 11.489], [0.589, 6.784, 12.226], [10.15, 5.696, 7.407], [9.549, 6.987, 12.658], [1.544, 3.213, 7.713], [5.978, 0.838, 9.554], [6.539, 0.26, 5.79], [0.088, 8.867, 9.109], [5.784, 6.479, 8.772], [7.687, 3.846, 7.921], [4.573, 2.698, 8.033], [4.55, 7.917, 12.653], [4.646, 6.848, 9.908], [0.469, 8.68, 7.527], [9.09, 5.178, 6.282], [5.305, 7.487, 11.268], [5.279, 3.87, 8.947], [3.663, 5.637, 10.246], [10.352, 9.984, 6.751], [2.785, 2.379, 11.522], [8.97, 9.929, 12.839], [9.738, 0.863, 8.882], [9.638, 4.604, 14.577], [5.798, 6.813, 7.165], [8.883, 5.496, 10.348], [4.536, 1.378, 8.989], [9.944, 0.983, 7.281], [3.575, 8.362, 7.613], [2.81, 2.872, 20.421], [6.461, 5.6, 6.336], [8.879, 7.03, 17.266], [6.073, 9.755, 7.006], [4.908, 9.435, 13.119], [9.519, 5.755, 8.901], [6.605, 8.215, 6.854], [3.15, 3.108, 7.372], [6.627, 10.364, 8.422], [1.504, 2.949, 9.301], [10.481, 7.232, 7.01], [4.788, 1.325, 22.801], [0.082, 8.11, 19.691], [1.286, 8.046, 24.19], [1.283, 9.3, 22.607], [0.036, 2.605, 17.607], [6.535, 5.462, 23.09], [5.143, 2.494, 19.291], [1.288, 6.575, 22.803], [6.534, 4.087, 24.56], [8.282, 9.302, 22.608], [10.036, 5.463, 23.09], [4.788, 2.795, 24.192], [1.509, 0.251, 18.992], [1.304, 4.288, 20.497], [8.746, 3.339, 17.051], [9.952, 5.367, 20.931], [8.285, 6.578, 22.8], [8.742, 4.632, 18.671], [8.314, 1.279, 16.636], [1.289, 4.049, 22.61], [5.541, 7.959, 19.121], [6.572, 10.162, 21.01], [9.733, 6.457, 18.94], [1.483, 9.25, 20.406], [3.263, 1.366, 19.195], [3.038, 1.647, 24.618], [3.035, 4.088, 24.569], [8.059, 7.444, 19.716], [8.425, 3.807, 20.465], [10.031, 1.648, 24.618], [3.038, 6.898, 24.618], [6.572, 4.701, 20.897], [3.079, 8.126, 20.014], [4.179, 5.22, 14.617], [10.335, 2.877, 20.562], [6.535, 9.338, 24.566], [8.286, 1.33, 22.792], [4.786, 6.577, 22.799], [9.984, 10.41, 20.864], [10.033, 0.212, 23.091], [4.658, 4.118, 20.463], [6.534, 6.896, 24.617], [10.036, 6.898, 24.616], [4.792, 9.301, 22.605], [4.783, 4.05, 22.609], [3.035, 0.212, 23.09], [3.157, 0.085, 20.974], [2.964, 2.67, 17.687], [1.285, 1.325, 22.807], [4.77, 9.257, 20.412], [4.787, 8.046, 24.19], [2.61, 8.126, 17.292], [3.036, 9.339, 24.559], [8.286, 2.796, 24.186], [6.572, 1.207, 18.206], [7.684, 9.934, 18.628], [8.286, 4.054, 22.604], [6.54, 1.645, 24.615], [8.285, 8.047, 24.191], [10.034, 4.09, 24.562], [6.538, 0.21, 23.09], [3.046, 5.317, 21.025], [6.804, 3.228, 17.555], [4.1, 6.985, 18.0], [8.306, 9.25, 20.431], [3.383, 5.386, 16.506], [1.286, 2.798, 24.195], [5.607, 7.133, 16.754], [3.037, 5.46, 23.095], [10.031, 9.34, 24.563], [1.05, 5.25, 18.715], [4.818, 0.062, 18.864], [9.123, 5.933, 13.823], [3.502, 4.23, 11.601], [6.636, 3.214, 13.744], [7.644, 9.355, 16.003], [2.61, 5.397, 13.217], [5.663, 1.365, 13.522], [8.118, 2.031, 19.43], [10.27, 9.839, 16.391], [3.407, 3.259, 15.16], [8.306, 3.757, 15.047], [10.187, 1.312, 19.203], [5.792, 4.249, 15.352], [5.252, 1.52, 16.619], [4.824, 3.588, 17.129], [5.177, 4.196, 12.861], [2.621, 10.326, 15.126], [1.54, 8.958, 15.91], [10.353, 4.708, 16.019], [7.217, 8.063, 17.539], [4.568, 5.071, 18.705], [3.94, 1.285, 15.013], [1.606, 4.079, 16.982]]}, "structure_after_r2SCAN": {"cell_angstrom": [10.5, 10.5, 30.0], "elements": "O O O O O O O O O O Si O O Si O Si O Si Si Si O O Si O Si Si O O O O O O O O O Si Si Si Si O O O O Si Si Si Si O O O O O O Si O Si Si Si O Si Si O O O Si O O O O O O O O O Hf O O Hf O O O O Hf Hf O Hf Hf O O O O O O O Hf Hf Hf O O O Hf O O O O Hf O O O O O Hf Hf O O O O Hf O O O Hf Hf O O Hf Hf O O O Hf O Hf O O Hf Hf O Hf O Hf O O O O In Zr O O O O O O O In O O Zr O O Zr O Zr O In In", "tags": "1111110101100110011011001100011111101000000011001010110101000101010000002122121222221111211211111221122111122212122222112121221122222111112122111111111111111111111111", "positions_angstrom": [[3.157, 7.777, 12.453], [5.176, 6.765, 13.807], [9.891, 10.091, 11.349], [1.576, 0.362, 9.998], [9.983, 4.301, 10.946], [8.477, 2.738, 12.418], [4.453, 9.65, 7.143], [9.586, 0.138, 14.146], [8.537, 1.467, 6.695], [8.893, 6.627, 11.378], [2.185, 6.695, 13.155], [7.376, 3.233, 5.382], [0.946, 4.693, 7.384], [10.004, 3.138, 12.054], [5.737, 0.166, 10.982], [6.876, 3.673, 9.305], [5.668, 2.308, 6.907], [6.147, -0.096, 12.512], [1.729, 1.898, 10.522], [7.638, 4.477, 6.423], [7.469, 4.726, 10.349], [6.964, 2.127, 9.802], [7.037, 1.801, 6.167], [3.736, 7.984, 9.202], [9.349, 10.151, 15.731], [10.538, 10.302, 9.882], [4.227, 7.091, 6.796], [0.634, 2.072, 6.975], [2.06, 8.692, 7.277], [9.634, 8.302, 13.24], [10.793, 3.678, 13.368], [1.831, 7.192, 14.646], [7.652, 9.918, 12.557], [0.424, 1.978, 11.486], [0.85, 6.544, 12.265], [10.15, 5.696, 7.407], [9.817, 6.821, 12.692], [1.544, 3.213, 7.713], [5.978, 0.838, 9.554], [6.539, 0.26, 5.79], [0.088, 8.867, 9.109], [5.784, 6.479, 8.772], [7.687, 3.846, 7.921], [4.573, 2.698, 8.033], [4.768, 7.811, 12.662], [4.666, 6.859, 9.909], [0.469, 8.68, 7.527], [9.09, 5.178, 6.282], [5.433, 7.484, 11.211], [5.279, 3.87, 8.947], [3.712, 5.651, 10.326], [10.352, 9.984, 6.751], [3.051, 2.274, 11.344], [9.23, 9.791, 12.796], [9.738, 0.863, 8.882], [9.996, 4.453, 14.53], [5.798, 6.813, 7.165], [8.963, 5.386, 10.351], [4.536, 1.378, 8.989], [9.944, 0.983, 7.281], [3.575, 8.362, 7.613], [3.604, 2.477, 20.336], [6.461, 5.6, 6.336], [9.624, 6.763, 17.092], [6.073, 9.755, 7.006], [5.159, 9.313, 13.136], [9.519, 5.755, 8.901], [6.605, 8.215, 6.854], [3.15, 3.108, 7.372], [6.627, 10.364, 8.422], [1.504, 2.949, 9.301], [10.481, 7.232, 7.01], [5.595, 0.898, 22.625], [0.821, 7.735, 19.549], [2.093, 7.619, 24.014], [2.09, 8.873, 22.431], [0.662, 2.2, 17.295], [7.342, 5.035, 22.914], [5.867, 2.122, 19.173], [2.095, 6.148, 22.627], [7.341, 3.66, 24.384], [9.089, 8.875, 22.432], [10.843, 5.036, 22.914], [5.595, 2.368, 24.016], [2.278, -0.142, 18.773], [2.09, 3.895, 20.298], [9.345, 3.024, 16.926], [10.749, 4.952, 20.758], [9.092, 6.151, 22.624], [9.43, 4.319, 18.519], [8.788, 1.002, 16.509], [2.096, 3.622, 22.434], [6.306, 7.56, 19.024], [7.368, 9.778, 20.846], [10.48, 6.094, 18.723], [2.256, 8.871, 20.217], [4.014, 1.008, 19.068], [3.845, 1.22, 24.442], [3.842, 3.661, 24.393], [8.822, 7.061, 19.543], [9.228, 3.432, 20.297], [10.838, 1.221, 24.442], [3.845, 6.472, 24.442], [7.37, 4.311, 20.74], [3.857, 7.748, 19.832], [4.577, 5.039, 14.558], [11.137, 2.476, 20.264], [7.342, 8.912, 24.39], [9.093, 0.903, 22.616], [5.593, 6.15, 22.623], [10.784, 10.049, 20.672], [10.84, -0.215, 22.915], [5.445, 3.75, 20.324], [7.342, 6.469, 24.441], [10.843, 6.471, 24.44], [5.599, 8.874, 22.429], [5.59, 3.623, 22.433], [3.842, -0.214, 22.914], [3.924, -0.312, 20.796], [3.606, 2.363, 17.635], [2.092, 0.898, 22.631], [5.573, 8.894, 20.255], [5.594, 7.619, 24.014], [3.212, 7.817, 17.227], [3.843, 8.912, 24.383], [9.093, 2.369, 24.01], [7.235, 0.882, 18.03], [8.429, 9.587, 18.496], [9.093, 3.627, 22.428], [7.347, 1.218, 24.439], [9.092, 7.62, 24.015], [10.841, 3.663, 24.386], [7.345, -0.217, 22.914], [3.824, 4.937, 20.85], [7.399, 2.966, 17.414], [4.732, 6.68, 17.924], [9.118, 8.861, 20.249], [3.97, 5.144, 16.487], [2.093, 2.371, 24.019], [6.217, 6.865, 16.647], [3.844, 5.033, 22.919], [10.838, 8.912, 24.387], [1.763, 4.84, 18.511], [5.573, -0.313, 18.693], [9.402, 5.819, 13.906], [3.794, 4.109, 11.551], [6.976, 3.006, 13.687], [8.17, 9.057, 15.906], [2.939, 5.222, 13.234], [5.947, 1.216, 13.505], [8.858, 1.726, 19.169], [10.757, 9.665, 16.383], [3.685, 3.048, 15.095], [8.716, 3.528, 14.984], [10.917, 0.896, 18.908], [6.203, 4.052, 15.26], [5.808, 1.279, 16.489], [5.442, 3.34, 17.063], [5.477, 3.984, 12.809], [3.039, 10.077, 15.152], [2.019, 8.693, 15.971], [10.836, 4.411, 15.909], [7.889, 7.708, 17.429], [5.311, 4.76, 18.603], [4.312, 1.072, 15.058], [2.204, 3.664, 16.706]]}, "run_times": ["melt and quench of 2 cells with the learned potential PET-MAD, 64 runs (166 atoms): 2,356 to 4,833 s each on 4 vCPUs (AMD EPYC, Intel Xeon).", "r²SCAN relaxation, 128 runs (166 atoms): 92 to 1,070 s each on 16 vCPUs (AMD EPYC, Intel Xeon).", "HSE06 single point, 4 runs (166 atoms): 469 to 972 s each on 16 vCPUs (AMD EPYC, Intel Xeon)."]}